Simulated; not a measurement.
{"formula": "Na2C6O4Br2·4H2O", "space_group": "P-1", "property": "spin–orbit splittings at the band edges", "method": {"name": "r²SCAN with spin–orbit coupling", "program": "dft", "known_error": "In our tests on 11 semiconductors with no atom heavier than tellurium, r²SCAN's split-off energies were typically 5% under the measured ones (in Carrier and Wei, arXiv:cond-mat/0403409), while its gaps are usually too narrow, and its spin splittings have had only one test against measurement (Sakano et al., arXiv:1205.3005)."}, "notes": ["The bands, and so the gap, were made self-consistent with spin–orbit coupling, with no atom moved.", "The crystal has an inversion, which with time reversal keeps every level twofold, so no band's spins are split.", "Coordinates of k are in the reciprocal axes of the conventional cell.", "The remaining notes are on the crystal's structure and ground state.", "The gap in r²SCAN+rVV10 is typically 20 to 30% too narrow, by our tests."], "values": {"r²SCAN_gap_without_the_coupling_eV": 1.59, "r²SCAN_gap_with_the_coupling_eV": 1.58, "valence_top_at": "near k = (−0.37, 0.17, 0.17)", "conduction_bottom_at": "zone-boundary point k = (0.5, −0.5, 0)", "valence_spin_splitting_meV": 0, "valence_spin_splitting_coefficient_α_eV_Å": 0, "conduction_spin_splitting_meV": 0, "conduction_spin_splitting_coefficient_α_eV_Å": 0}, "structure": {"cell": {"a": 7.809, "b": 8.636, "c": 9.81, "alpha": 108.17, "beta": 111.77, "gamma": 93.84}, "sites": [["Na", "2i", 0.1468, 0.1491, 0.0014], ["Na", "2i", 0.3005, 0.0356, 0.6904], ["H", "2i", 0.0422, 0.8561, 0.3189], ["H", "2i", 0.0729, 0.0393, 0.342], ["H", "2i", 0.1769, 0.81, 0.905], ["H", "2i", 0.243, 0.8773, 0.0896], ["H", "2i", 0.3545, 0.8911, 0.3513], ["H", "2i", 0.3577, 0.0578, 0.3207], ["H", "2i", 0.4766, 0.289, 0.9861], ["H", "2i", 0.466, 0.8295, 0.9275], ["C", "2i", 0.2564, 0.518, 0.3601], ["C", "2i", 0.2488, 0.6587, 0.4747], ["C", "2i", 0.2667, 0.3627, 0.3753], ["C", "2i", 0.258, 0.3434, 0.524], ["C", "2i", 0.2539, 0.4859, 0.6399], ["C", "2i", 0.2557, 0.6434, 0.6292], ["O", "2i", 0.0193, 0.0649, 0.7242], ["O", "2i", 0.1446, 0.8729, 0.9897], ["O", "2i", 0.2378, 0.7984, 0.4634], ["O", "2i", 0.2789, 0.2364, 0.2771], ["O", "2i", 0.2537, 0.2012, 0.5295], ["O", "2i", 0.2594, 0.7746, 0.7331], ["O", "2i", 0.3945, 0.9497, 0.2946], ["O", "2i", 0.4365, 0.1768, 0.9782], ["Br", "2i", 0.2467, 0.5386, 0.1706], ["Br", "2i", 0.2425, 0.46, 0.8218]], "relaxed_in": "r²SCAN+rVV10", "starting_structure": "a measured one from the Crystallography Open Database"}, "ground_state": {"method": "r²SCAN+rVV10", "program": "dft", "energy_above_hull_meV_per_atom": 187, "magnetic_order": "none"}, "notes_on_the_results": {"notes": ["Without the coupling, neither edge is a threefold level that lies clear of the other bands, so no split-off energy is given.", "The remaining notes are on the crystal's structure and ground state.", "Its volume ends 6% smaller than in the measured structure from which it began. The calculation leaves out thermal and zero-point expansion."]}, "run_times": {"this_property": ["r²SCAN single point, 2 runs (52 atoms): 14 s (3×3×3 k-mesh) and 21 s (80 k-points) on 16 vCPUs (AMD EPYC).", "r²SCAN single point with band energies, 3 runs (52 atoms, 3×3×3 k-mesh): from 15 s (bands at 30 k-points) to 29 s (bands at 78 k-points) on 16 vCPUs (AMD EPYC), summing to 71 s.", "r²SCAN+SOC single point with band energies (52 atoms, 3×3×3 k-mesh, with a search for the band edges over many further k-points): 43 s on 16 vCPUs (AMD EPYC).", "Together these used 40 vCPU-minutes."]}}